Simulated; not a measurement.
{"formula": "Sc4HfP5", "space_group": "Immm", "property": "Bader charges", "method": {"name": "r²SCAN, with Bader's analysis of the density", "program": "our DFT code", "known_error": "In our tests on over 100 crystals, our DFT code's and VASP's mean charges of an element differed by 0.01 e in the median, and by about 0.3 e at most, in perchlorates, where our DFT code's match a calculation with all the electrons."}, "notes": ["A Bader charge is not an oxidation state: in a salt it's usually smaller, and in an alloy it also counts how the atoms share the space.", "Our own script averages the atoms' charges, and gives any maximum of the density on a bond between two like atoms of a non-metal or metalloid to those atoms.", "Electrons between the atoms, as in an electride, count as an atom's unless the density has a maximum there.", "The values leave out spin–orbit coupling."], "structure": {"cell": {"a": 3.74, "b": 5.288, "c": 18.73}, "sites": [["Sc", "4i", 0, 0, 0.2001], ["Sc", "4i", 0, 0, 0.3991], ["Hf", "2a", 0, 0, 0], ["P", "2d", 0.5, 0, 0.5], ["P", "4j", 0.5, 0, 0.0986], ["P", "4j", 0.5, 0, 0.3]], "relaxed_in": "r²SCAN", "starting_structure": "a calculated one from the Alexandria database"}, "values": {"mean_charges_e": {"Sc": 1.69, "Hf": 1.91, "P": -1.74}, "mean_basin_volumes_Å3": {"Sc": 10.5, "Hf": 13.3, "P": 26.0}}, "ground_state": {"method": "r²SCAN", "program": "our DFT code", "energy_above_hull_meV_per_atom": 5, "magnetic_order": "none"}, "run_times": {"this_property": ["Our DFT code, r²SCAN single point with Bader charges (10 atoms, 480 k-points): 31 s on 4 vCPUs (AMD EPYC)."]}}